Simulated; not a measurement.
{"formula": "ZnGeO3", "space_group": "C2/c", "property": "orbital make-up of the electronic states", "method": {"name": "r²SCAN, with Löwdin's projections of the states", "program": "our DFT code", "known_error": "In our tests on 61 crystals, our DFT code and VASP agreed within 0.05 eV on a centre and 1 point on a share nine times in ten, but another choice of orbitals often changes a share by 10 to 60% of itself, and typically moves a centre by 0.1 eV, or by 0.3 for an early metal's d and 0.7 for a metal's p."}, "notes": ["Our DFT code projects the states on free atoms' orbitals, made orthogonal by Löwdin's method, and our own script averages over energy, so counts and shares are approximate.", "A shell's centre is the mean energy of the middle 80% of its filled states, over all its element's atoms, and its marks are the means around their 10% and 90% points. Its count includes its share of the bonds, so a formally empty shell has one too.", "What a shell has below the lowest energy that is counted, as in the 2s bands of N, O and F, is left out, so its count can be short.", "In our tests against measurement (in arXiv:1505.05245 and arXiv:2007.11150), r²SCAN put the d states of Zn and Cd 1.6 to 3.2 eV too high.", "Energies are from the valence-band top, and states are counted down to −12 eV, or −17 for Zn 3d and Ge 4s. A shell may have gaps between its marks, so its centre is a mean and needn't be a level. Weight in a distant band can pull a mark far out, and the centre too.", "The shares of the highest filled and the lowest empty state are means over any states that are degenerate with them. Those within 0.3 eV can differ, since a flatter band nearby can outweigh that state.", "The remaining notes are on the crystal's structure and ground state.", "The gap in r²SCAN is typically 20 to 30% too narrow, by our tests."], "caution": "Some of these results are doubtful; see the notes after them.", "values": {"filled_shells": {"Zn 3d": {"electrons_per_atom": 9.9, "centre_eV": -3.99, "lower_mark_eV": -5.2, "upper_mark_eV": -1.9}, "Ge 4s": {"electrons_per_atom": 0.5, "centre_eV": -7.71, "lower_mark_eV": -8.6, "upper_mark_eV": -4.5}, "Ge 4p": {"electrons_per_atom": 1.0, "centre_eV": -4.56, "lower_mark_eV": -6.3, "upper_mark_eV": -1.9}, "O 2p": {"electrons_per_atom": 5.1, "centre_eV": -2.91, "lower_mark_eV": -6.2, "upper_mark_eV": -0.6}}, "shares_within_0.3_eV_of_the_valence_band_top_percent": {"O 2p": 79, "Zn 3d": 18, "Ge 4p": 1, "the rest": 2}, "shares_within_0.3_eV_of_the_conduction_band_bottom_percent": {"Ge 4s": 29, "O 2p": 10, "Ge 4p": 1, "the rest": 60}, "shares_of_the_highest_filled_state_percent": {"O 2p": 78, "Zn 3d": 20, "the rest": 2}, "shares_of_the_lowest_empty_state_percent": {"Ge 4s": 30, "O 2p": 6, "the rest": 63}}, "structure": {"cell": {"a": 9.75, "b": 9.071, "c": 5.186, "beta": 102.93}, "sites": [["Zn", "4e", 0, 0.0948, 0.25], ["Zn", "4e", 0, 0.7357, 0.25], ["Ge", "8f", 0.1997, 0.4074, 0.2804], ["O", "8f", 0.1165, 0.0895, 0.6337], ["O", "8f", 0.117, 0.2567, 0.1129], ["O", "8f", 0.1411, 0.4332, 0.5813]], "relaxed_in": "r²SCAN", "starting_structure": "a calculated one from the Alexandria database"}, "ground_state": {"method": "r²SCAN", "program": "our DFT code", "energy_above_hull_meV_per_atom": 35, "magnetic_order": "none"}, "notes_on_the_results": {"notes": ["The rest of the states lies in shells that aren't named, such as most elements' outer s, or in no orbital, as between the atoms. At the conduction-band bottom it is so large that the named shells are a poor description. Most metals' empty p shells aren't projected on, so their neighbours' counts and shares take in part of that weight.", "The remaining notes are on the crystal's structure and ground state.", "The crystal's relaxation moved far from the starting structure.", "Another structure of this formula, one from the Materials Project in space group R-3, lies 19 meV per atom below the crystal."]}, "run_times": {"this_property": ["Our DFT code, r²SCAN single point with density of states (20 atoms, 80 k-points, 891-point k-mesh for the density of states): 31 s on 16 vCPUs (AMD EPYC)."]}}